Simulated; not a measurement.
{"formula": "Sr2GeF8", "space_group": "C2/m", "property": "Seebeck coefficient against doping and temperature", "of": {"carriers": "electrons"}, "method": {"name": "Boltzmann equation at a constant relaxation time, on r²SCAN's bands with spin–orbit coupling", "program": "The DFT code and BoltzTraP2 26.3.1", "known_error": "In our only tests with gaps over 1 eV in r²SCAN, on three oxides and TiCoSb, whose gaps reach 2.2 eV, it fell short of all 14 measured coefficients, typically by a third."}, "notes": ["BoltzTraP2 interpolated the bands from 223 k-points that symmetry leaves distinct, and misses further points near the edges by about 1 meV.", "Each mass is that of one parabolic band with as many electrons and the same conductivity or Seebeck coefficient.", "The values without an axis are for grains of all orientations side by side. In so low a symmetry the axes are the conductivity's principal ones, which are found anew at each doping and temperature.", "While one sign of carrier conducts, the coefficient depends on how the relaxation time changes with energy, and not on its length. The second set of values has scattering in proportion to the density of states, which in doped crystals missed measurements by more, nearly always falling short, and sometimes had the wrong sign.", "The highest power factor is sought among the dopings of 10¹⁷ to 10²¹ per cm³ that give the coefficient the carriers' own sign, and leave the Fermi level within 0.5 eV of the gap.", "Doping only moves the Fermi level in the static crystal's bands, which is crude at 10²¹ per cm³. Phonon drag and polarons are left out, and whether the crystal can be so doped or so heated isn't calculated.", "The remaining notes are on the crystal's structure and ground state.", "The gap of a halide in r²SCAN is typically 25 to 35% too narrow, by our tests."], "values": {"net_doping_per_cm3": [1e+18, 1e+19, 1e+20, 1e+21], "seebeck_coefficient_microvolt_per_K": {"300 K": [-445, -251, -91, -22], "600 K": [-536, -339, -157, -44], "900 K": [-590, -392, -203, -65]}, "seebeck_coefficient_with_scattering_by_density_of_states_microvolt_per_K": {"300 K": [-394, -205, -61, -6], "600 K": [-485, -289, -114, -13], "900 K": [-536, -339, -153, -22]}, "seebeck_coefficient_by_axis_microvolt_per_K": {"best conducting": {"300 K": [-445, -252, -92, -23], "600 K": [-537, -340, -158, -46], "900 K": [-591, -394, -205, -67]}, "second": {"300 K": [-445, -252, -92, -23], "600 K": [-537, -340, -158, -46], "900 K": [-591, -394, -205, -68]}, "third": {"300 K": [-443, -250, -89, -19], "600 K": [-532, -336, -153, -37], "900 K": [-584, -387, -197, -55]}}, "conductivity_over_relaxation_time_1e18_per_ohm_m_s": {"300 K": [0.041, 0.41, 3.9, 31], "600 K": [0.04, 0.39, 3.8, 31], "900 K": [0.038, 0.38, 3.7, 30]}, "conductivity_over_relaxation_time_by_axis_1e18_per_ohm_m_s": {"best conducting": {"300 K": [0.051, 0.51, 4.9, 40], "600 K": [0.049, 0.49, 4.8, 40], "900 K": [0.047, 0.47, 4.6, 39]}, "second": {"300 K": [0.042, 0.42, 4.1, 33], "600 K": [0.041, 0.41, 4.0, 33], "900 K": [0.039, 0.39, 3.8, 32]}, "third": {"300 K": [0.03, 0.3, 2.9, 20], "600 K": [0.029, 0.28, 2.7, 20], "900 K": [0.027, 0.27, 2.6, 19]}}, "fermi_level_above_the_conduction_band_bottom_eV": {"300 K": [-0.07, 0.0, 0.11, 0.46], "600 K": [-0.19, -0.07, 0.08, 0.45], "900 K": [-0.34, -0.16, 0.05, 0.44]}, "conductivity_mass_in_electron_masses": {"300 K": [0.69, 0.69, 0.71, 0.9], "600 K": [0.71, 0.72, 0.74, 0.91], "900 K": [0.74, 0.75, 0.76, 0.94]}, "seebeck_mass_in_electron_masses": {"300 K": [0.68, 0.69, 0.7, 0.74], "600 K": [0.69, 0.69, 0.7, 0.74], "900 K": [0.7, 0.7, 0.71, 0.74]}, "highest_power_factor_over_relaxation_time_1e10_W_per_m_K2_s": {"300 K": 3.5, "600 K": 9.6, "900 K": 17}, "doping_at_that_power_factor_per_cm3": {"300 K": 5e+19, "600 K": 1e+20, "900 K": 2e+20}, "seebeck_coefficient_at_that_power_factor_microvolt_per_K": {"300 K": -129, "600 K": -136, "900 K": -140}, "gap_of_these_bands_eV": 6.3}, "structure": {"cell": {"a": 9.854, "b": 7.479, "c": 4.677, "beta": 109.62}, "sites": [["Sr", "4i", 0.336, 0, 0.644], ["Ge", "2a", 0, 0, 0], ["F", "4i", 0.111, 0, 0.7727], ["F", "4i", 0.4069, 0, 0.1931], ["F", "8j", 0.1172, 0.1695, 0.242]], "relaxed_in": "r²SCAN", "starting_structure": "a calculated one from the Alexandria database"}, "ground_state": {"method": "r²SCAN", "program": "dft", "energy_above_hull_meV_per_atom": 22, "magnetic_order": "none"}, "notes_on_the_results": {"notes": ["The bands have a gap of 6.30 eV, against a gap of 6.30 eV without spin–orbit coupling.", "Within 0.3 eV of their bottom, the conduction bands have minima at Γ (one valley)."]}, "run_times": {"this_property": ["r²SCAN+SOC single point with band energies, 3 runs (11 atoms, 60 k-points): from 11 s (bands at 35 k-points) to 37 s (bands at 78 k-points) on 16 vCPUs, summing to 66 s.", "BoltzTraP2, band interpolation and Boltzmann transport (11 atoms, 10 bands, 223 irreducible k-points): 8 s on 4 vCPUs (AMD EPYC).", "BoltzTraP2, band interpolation and search for valleys (11 atoms, 10 bands, 223 irreducible k-points): 4 s on 4 vCPUs (AMD EPYC).", "Together these used 18 vCPU-minutes."]}}